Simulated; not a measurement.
{"material": "amorphous SiO₂/largely crystalline HfO₂ with an oxide layer of 75% Pr and 25% Sr", "family": "dipole layers between amorphous silica and largely crystalline hafnia", "design": {"dopant": "Sr", "codopant": "Pr", "share": 75}, "added_cations_1e14_per_cm2": {"Pr": 5.44, "Sr": 1.81}, "method": "Learned potentials made this structure. NEP89 quenched the two films, and PET-MAD relaxed them, and then, with every mass set to 25 u, melted the middle of the stack at 5000 K, held it at 3200 K for 4.5 ps, cooled it to 1400 K in 9 ps and then to 100 K, and relaxed it. r²SCAN in our DFT code at 500 eV (PAW, Γ point, dipole correction) then relaxed it for up to 12 steps, towards 0.12 eV/Å. Atoms tagged 0 stayed where the potentials put them, and those tagged 2 moved as one body. The undoped stacks' and crystalline oxides' values were calculated beforehand in our DFT code, with the same PAW files. A threshold shift is the vacuum step of a blank, which is the same stack with a layer of HfO₂, less this stack's. The learned potential is poor for open 4f shells, so it melted La in place of Pr, and only the DFT relaxation tells the two apart. There Pr is trivalent, with its 4f electrons held in the core, so their levels are left out of the gap.", "check_against_measurements": "This method missed its check: for six elements, differences between mean shifts were 0.32 V off, where 0.25 was allowed and predicting no change gives 0.44. That supports a large change's direction, and not its size. The other quantities are unchecked. No measured shift was compared for Pr. Measured with Sr alone, in other stacks: the most negative of five caps of unknown dose (Kirsch et al., Applied Physics Letters, 2008), whose shifts were 0.25 to 0.6 V in size (Sivasubramani et al., VLSI Symposium 2007).", "limits": "There is no silicon channel, gate metal or fixed charge, and the layer was put at the interface by hand. The potentials have no explicit long-range electrostatics. PET-MAD's energies favour large dipoles more than r²SCAN's do, so it probably exaggerates differences between layers. The slab's free faces can set its gap. The melt's height is fixed by an assumed volume for each oxide, which the added thickness mostly repeats.", "note": "This is one small glass. Its step scatters from glass to glass by 0.6 to 1.2 V, depending on the layer, so only the mean of many is a prediction. A state's shares are as our DFT code divides it among the atoms, and another division would give other shares.", "caution": "Some of these results are doubtful; see the notes after them.", "zero_of_the_shifts": "The blank only adds HfO₂ to HfO₂, which should shift nothing, yet its vacuum step lies 0.26 ± 0.05 V from that of the stack with no layer, for an unknown cause. So the zero of these shifts is unsure by about that much, and those from the blank were mostly more negative than the measured ones.", "threshold_shift_of_all_cells_V": {"mean": -0.801, "standard_error": 0.067, "cells": 128, "mean_from_the_stack_with_no_layer": -0.536}, "r2SCAN": {"vacuum_step_hafnia_less_silica_eV": 0.289, "slab_gap_eV": 3.593, "highest_filled_state_shares": {"Si": 0.01, "O": 0.95, "Hf": 0.01, "Pr": 0.02, "Sr": 0.01}, "lowest_empty_state_shares": {"Si": 0.28, "O": 0.66, "Hf": 0.01, "Pr": 0.02, "Sr": 0.03}, "threshold_shift_V": -1.537, "largest_force_left_eV_per_angstrom": 0.073, "dopants": {"Pr": {"effective_coordination_number": 5.71, "oxygen_bond_angstrom": 2.437, "share_of_its_oxygens_on_Si": 0.41, "share_of_its_oxygens_on_Hf": 0.74}, "Sr": {"effective_coordination_number": 4.21, "oxygen_bond_angstrom": 2.48, "share_of_its_oxygens_on_Si": 0.7, "share_of_its_oxygens_on_Hf": 0.4}}, "Si_O_Si_bridges": 41, "oxygens_on_one_Si": 14, "O_O_bonds": 0}, "structure_from_the_learned_potentials": {"cell_angstrom": [10.5, 10.5, 29.0], "elements": "Si O O O O O O Si O Si O O Si O Si Si O O O O O O O Si O Si Si Si O Si O O Si O Si O O O Si Si O O O O O O Si Si O O O O O O Si Si O O O O O Si Si O O O O Si O Si O Si Hf O O Hf O O Hf Hf Hf O O Hf O O Hf O O O O O O Hf Hf O O Hf O O O O O O O O Hf O O Hf O O Hf Hf O O Hf O O O O O O Hf O Hf O O O Hf O O O Hf Hf Hf Hf O O O O O Hf Hf O Pr O O O O Pr O Pr Pr O O Pr O O O Sr Pr Sr", "tags": "1110101010101110100110010101011000111110100101100001110011010011010000012111122211122211212122121112111211122212212212112221211112122121212122221111111111111111111", "positions_angstrom": [[7.592, 3.177, 13.563], [1.019, 0.46, 11.112], [1.619, 7.637, 14.545], [4.388, 4.452, 5.912], [9.435, 9.501, 10.9], [7.135, 4.186, 5.845], [1.515, 2.879, 11.488], [8.097, 5.47, 6.221], [7.798, 3.797, 9.845], [2.338, 1.19, 5.657], [6.681, 1.439, 9.681], [5.652, 2.505, 7.29], [5.885, 7.447, 9.443], [4.546, 7.12, 10.329], [2.345, 8.033, 13.165], [0.326, 8.301, 8.282], [9.711, 9.988, 14.098], [5.387, 7.601, 7.89], [7.51, 8.94, 6.823], [8.34, 4.592, 13.289], [5.596, 5.775, 12.312], [2.685, 3.723, 7.625], [7.8, 0.941, 7.414], [0.471, 1.935, 10.606], [9.202, 10.196, 5.268], [7.792, 2.375, 10.592], [0.176, 9.542, 5.599], [4.22, 6.009, 11.524], [9.549, 5.746, 5.52], [3.17, 2.933, 11.093], [6.217, 3.27, 14.393], [5.148, 8.707, 5.628], [6.307, 1.23, 8.062], [0.181, 9.492, 7.214], [0.554, 9.388, 10.935], [7.171, 5.931, 18.099], [9.33, 7.946, 8.984], [1.161, 8.473, 12.09], [7.374, 5.005, 8.907], [5.132, 10.328, 5.884], [6.981, 6.3, 9.742], [1.743, 5.409, 5.685], [5.978, 4.854, 8.126], [3.64, 4.515, 11.092], [0.517, 6.892, 7.492], [3.34, 2.244, 9.584], [9.589, 2.319, 15.74], [0.481, 6.482, 5.918], [0.49, 7.967, 5.132], [2.345, 2.781, 5.199], [3.814, 0.568, 5.339], [7.962, 7.976, 14.132], [1.215, 8.82, 9.525], [3.141, 6.656, 12.575], [2.765, 4.144, 6.054], [6.256, 7.944, 6.56], [6.842, 8.709, 9.982], [7.215, 2.485, 12.083], [8.501, 5.274, 7.796], [3.885, 1.885, 12.051], [6.557, 0.323, 5.222], [7.849, 10.387, 6.153], [8.124, 9.634, 14.031], [8.415, 7.208, 11.553], [1.267, 0.123, 5.027], [0.804, 2.345, 9.086], [5.297, 0.058, 7.51], [2.272, 2.344, 8.37], [1.971, 1.234, 7.24], [5.749, 4.013, 6.736], [7.004, 6.656, 5.941], [8.488, 8.266, 10.36], [10.052, 2.2, 23.538], [7.255, 0.466, 20.241], [4.321, 5.149, 19.061], [0.795, 5.779, 19.852], [2.251, 8.851, 18.15], [3.654, 3.949, 23.964], [2.211, 7.448, 22.442], [4.802, 5.697, 23.53], [2.426, 2.555, 16.377], [9.956, 9.317, 18.247], [4.212, 1.931, 17.378], [10.05, 5.699, 23.546], [6.052, 5.698, 21.945], [6.094, 0.447, 23.912], [0.831, 2.028, 19.841], [7.164, 10.191, 12.88], [8.902, 7.451, 23.973], [4.26, 6.75, 16.485], [8.905, 0.456, 23.972], [2.068, 0.388, 20.355], [8.903, 3.948, 23.968], [4.8, 9.195, 23.536], [8.788, 7.437, 18.564], [0.801, 9.193, 21.961], [1.735, 1.732, 18.119], [8.244, 3.932, 18.331], [9.44, 1.039, 16.734], [0.845, 3.951, 23.911], [7.303, 7.476, 20.333], [8.56, 2.183, 14.445], [10.14, 7.55, 20.044], [3.329, 9.196, 22.148], [6.998, 4.053, 20.087], [4.971, 7.687, 19.182], [3.367, 6.792, 18.205], [8.581, 2.201, 22.149], [0.845, 0.45, 23.911], [7.467, 7.45, 22.439], [9.472, 2.555, 19.115], [3.653, 7.448, 23.963], [10.052, 9.199, 23.548], [6.008, 5.887, 19.764], [8.58, 9.202, 22.162], [3.326, 5.698, 22.147], [8.688, 0.535, 18.649], [0.808, 2.198, 21.955], [1.645, 3.918, 20.276], [7.428, 9.159, 18.297], [0.8, 5.702, 21.959], [3.332, 2.197, 22.154], [6.094, 3.954, 23.911], [3.384, 10.451, 17.624], [3.654, 0.446, 23.967], [6.097, 9.256, 19.835], [2.595, 4.468, 16.118], [2.182, 0.286, 15.926], [6.342, 6.115, 14.818], [7.468, 0.451, 22.444], [2.142, 7.365, 20.316], [8.579, 5.701, 22.158], [6.093, 7.444, 23.907], [7.409, 6.341, 13.107], [7.465, 3.951, 22.439], [0.903, 9.177, 19.785], [4.8, 2.198, 23.543], [4.67, 0.042, 19.302], [6.054, 2.204, 21.96], [1.519, 6.064, 18.03], [0.844, 7.45, 23.92], [6.055, 9.194, 21.954], [2.216, 3.947, 22.438], [2.217, 0.447, 22.44], [4.835, 9.8, 16.52], [5.3, 2.277, 19.565], [7.404, 10.013, 15.475], [9.149, 3.72, 16.494], [7.073, 2.155, 17.949], [9.362, 1.959, 10.734], [5.985, 1.322, 15.82], [10.082, 0.359, 20.078], [0.222, 9.233, 15.999], [6.389, 7.928, 16.222], [9.532, 5.365, 18.956], [0.627, 2.514, 15.226], [2.249, 0.906, 13.614], [3.361, 9.316, 13.119], [3.601, 2.303, 14.753], [9.35, 7.289, 16.686], [5.34, 10.386, 11.629], [4.418, 4.961, 14.783], [0.402, 5.549, 15.904]]}, "structure_after_r2SCAN": {"cell_angstrom": [10.5, 10.5, 29.0], "elements": "Si O O O O O O Si O Si O O Si O Si Si O O O O O O O Si O Si Si Si O Si O O Si O Si O O O Si Si O O O O O O Si Si O O O O O O Si Si O O O O O Si Si O O O O Si O Si O Si Hf O O Hf O O Hf Hf Hf O O Hf O O Hf O O O O O O Hf Hf O O Hf O O O O O O O O Hf O O Hf O O Hf Hf O O Hf O O O O O O Hf O Hf O O O Hf O O O Hf Hf Hf Hf O O O O O Hf Hf O Pr O O O O Pr O Pr Pr O O Pr O O O Sr Pr Sr", "tags": "1110101010101110100110010101011000111110100101100001110011010011010000012111122211122211212122121112111211122212212212112221211112122121212122221111111111111111111", "positions_angstrom": [[7.724, 3.267, 13.53], [1.068, 0.486, 11.094], [1.702, 7.786, 14.531], [4.388, 4.452, 5.912], [9.472, 9.551, 10.84], [7.135, 4.186, 5.845], [1.54, 2.922, 11.466], [8.097, 5.47, 6.221], [7.82, 3.792, 9.814], [2.338, 1.19, 5.657], [6.701, 1.451, 9.676], [5.652, 2.505, 7.29], [5.906, 7.47, 9.445], [4.579, 7.149, 10.339], [2.388, 8.117, 13.122], [0.326, 8.301, 8.282], [9.87, 10.073, 13.984], [5.387, 7.601, 7.89], [7.51, 8.94, 6.823], [8.461, 4.669, 13.186], [5.616, 5.852, 12.378], [2.685, 3.723, 7.625], [7.8, 0.941, 7.414], [0.495, 1.958, 10.608], [9.202, 10.196, 5.268], [7.818, 2.391, 10.598], [0.176, 9.542, 5.599], [4.252, 6.061, 11.548], [9.549, 5.746, 5.52], [3.192, 2.995, 11.072], [6.387, 3.382, 14.412], [5.148, 8.707, 5.628], [6.307, 1.23, 8.062], [0.181, 9.492, 7.214], [0.585, 9.418, 10.92], [7.414, 6.022, 17.997], [9.323, 7.972, 8.943], [1.182, 8.459, 12.038], [7.375, 5.01, 8.911], [5.132, 10.328, 5.884], [6.981, 6.305, 9.737], [1.743, 5.409, 5.685], [5.978, 4.854, 8.126], [3.67, 4.576, 11.079], [0.517, 6.892, 7.492], [3.352, 2.277, 9.571], [9.804, 2.384, 15.618], [0.481, 6.482, 5.918], [0.49, 7.967, 5.132], [2.345, 2.781, 5.199], [3.814, 0.568, 5.339], [8.033, 8.106, 14.034], [1.23, 8.835, 9.501], [3.168, 6.716, 12.579], [2.765, 4.144, 6.054], [6.256, 7.944, 6.56], [6.866, 8.739, 9.948], [7.245, 2.571, 12.079], [8.501, 5.274, 7.796], [3.929, 1.969, 12.025], [6.557, 0.323, 5.222], [7.849, 10.387, 6.153], [8.27, 9.758, 13.947], [8.46, 7.242, 11.493], [1.267, 0.123, 5.027], [0.807, 2.356, 9.078], [5.297, 0.058, 7.51], [2.272, 2.344, 8.37], [1.971, 1.234, 7.24], [5.749, 4.013, 6.736], [7.004, 6.656, 5.941], [8.512, 8.318, 10.332], [10.319, 2.278, 23.437], [7.492, 0.566, 20.124], [4.569, 5.237, 18.964], [1.042, 5.856, 19.755], [2.47, 8.936, 18.073], [3.921, 4.027, 23.864], [2.479, 7.526, 22.342], [5.07, 5.776, 23.43], [2.633, 2.632, 16.297], [10.174, 9.411, 18.187], [4.394, 2.051, 17.355], [10.318, 5.778, 23.446], [6.319, 5.776, 21.845], [6.361, 0.525, 23.811], [1.057, 2.117, 19.752], [7.316, 10.328, 12.787], [9.17, 7.529, 23.872], [4.448, 6.852, 16.387], [9.173, 0.534, 23.872], [2.314, 0.475, 20.235], [9.171, 4.026, 23.867], [5.068, 9.273, 23.436], [9.025, 7.524, 18.488], [1.069, 9.271, 21.86], [1.893, 1.793, 18.002], [8.5, 4.029, 18.22], [9.67, 1.106, 16.615], [1.112, 4.029, 23.81], [7.56, 7.555, 20.229], [8.728, 2.271, 14.357], [10.391, 7.619, 19.955], [3.597, 9.274, 22.048], [7.27, 4.138, 19.973], [5.237, 7.771, 19.07], [3.6, 6.897, 18.133], [8.848, 2.279, 22.048], [1.113, 0.528, 23.81], [7.734, 7.528, 22.338], [9.705, 2.637, 19.002], [3.921, 7.526, 23.863], [10.32, 9.277, 23.447], [6.256, 5.964, 19.667], [8.848, 9.28, 22.061], [3.593, 5.776, 22.047], [8.934, 0.625, 18.563], [1.076, 2.277, 21.855], [1.886, 3.996, 20.17], [7.648, 9.232, 18.189], [1.067, 5.781, 21.858], [3.6, 2.275, 22.054], [6.362, 4.033, 23.81], [3.576, 10.556, 17.597], [3.922, 0.524, 23.866], [6.339, 9.338, 19.744], [2.727, 4.536, 15.996], [2.37, 0.353, 15.85], [6.592, 6.156, 14.852], [7.736, 0.529, 22.344], [2.403, 7.439, 20.213], [8.846, 5.779, 22.057], [6.361, 7.522, 23.806], [7.5, 6.414, 13.115], [7.732, 4.029, 22.338], [1.134, 9.261, 19.707], [5.068, 2.276, 23.443], [4.913, 0.113, 19.227], [6.322, 2.282, 21.86], [1.766, 6.151, 17.939], [1.112, 7.528, 23.82], [6.322, 9.272, 21.853], [2.483, 4.026, 22.338], [2.485, 0.525, 22.339], [5.017, 9.905, 16.477], [5.624, 2.333, 19.481], [7.576, 10.139, 15.396], [9.422, 3.79, 16.383], [7.306, 2.245, 17.811], [9.389, 1.981, 10.744], [6.145, 1.43, 15.799], [10.311, 0.453, 20.01], [0.386, 9.377, 15.944], [6.597, 8.064, 16.192], [9.792, 5.446, 18.826], [0.834, 2.524, 15.052], [2.327, 1.002, 13.591], [3.382, 9.406, 12.998], [3.828, 2.347, 14.711], [9.543, 7.418, 16.589], [5.385, 10.481, 11.673], [4.624, 5.047, 14.763], [0.599, 5.695, 15.828]]}, "notes_on_the_results": {"known_limit": "Where our DFT code holds a lanthanide's 4f shell in the core, it uses pslibrary's PAW files with an added f projector. That projector was set by agreement with VASP, so a repeat in VASP isn't wholly independent. "}, "run_times": ["melt and quench of 2 cells with the learned potential PET-MAD, 64 runs (163 atoms): 2,326 to 5,967 s each on 4 vCPUs (AMD EPYC, Intel Xeon).", "r²SCAN relaxation in our DFT code, 128 runs (163 atoms): 181 to 1,067 s each on 16 vCPUs (AMD EPYC, Intel Xeon).", "HSE06 single point in our DFT code, 4 runs (163 atoms): 485 to 1,467 s each on 16 vCPUs (AMD EPYC, Intel Xeon)."]}